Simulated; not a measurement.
{"formula": "Sc4Ni2RuGa", "space_group": "R-3m", "property": "electric field gradients and quadrupole couplings", "method": {"name": "r²SCAN", "program": "our DFT code", "known_error": "In our tests on 74 crystals, none a known magnet or with a U, 83 quadrupole couplings lay typically 10% from the measured ones, but small ones can be far off, and in four salts with nearly degenerate d orbitals Fe's Mössbauer splittings were mostly 1.6 to 3 times too large."}, "notes": ["The gradients are for atoms at rest. Vzz is the tensor's principal value of largest size. A coupling is the size of eQVzz/h, for the isotope's tabulated quadrupole moment Q (Stone, IAEA, INDC(NDS)-0833, 2021). A site's number counts its element's sites in the structure's order.", "The gradient at Ni is less sure than the known error says. In our repeats of gradients over 0.3 × 10²¹ V/m² that passed our other checks, our DFT code's and VASP's sizes differed by over a quarter at 17 of 48 sites of Ni and 12 of 44 of Ir, against 4% of all others.", "The gradients are those of the magnetic state, whose order, uneven filling of the orbitals or slight distortion can give a site a gradient or an asymmetry that the structure's symmetry forbids. Where it makes a site's atoms differ, the largest is given. An NQR line leaves out the hyperfine field of that order, which would split it."], "caution": "Some of these results are doubtful; see the notes after them.", "values": {"sites": {"Sc1": {"Vzz_1e21_V_per_m2": -1.02, "asymmetry": 0.0, "isotope": "45Sc", "quadrupole_coupling_size_MHz": 5.4, "highest_NQR_line_MHz": 1.16}, "Sc2": {"Vzz_1e21_V_per_m2": 0.85, "asymmetry": 0.0, "isotope": "45Sc", "quadrupole_coupling_size_MHz": 4.54, "highest_NQR_line_MHz": 0.973}, "Ni": {"Vzz_1e21_V_per_m2": -0.77, "asymmetry": 0.0, "isotope": "61Ni", "quadrupole_coupling_size_MHz": 3.01, "highest_NQR_line_MHz": 1.5}, "Ru": {"Vzz_1e21_V_per_m2": 1.38, "asymmetry": 0.0, "isotope": "101Ru", "quadrupole_coupling_size_MHz": 15.4, "highest_NQR_line_MHz": 4.62}, "Ga": {"Vzz_1e21_V_per_m2": -0.17, "asymmetry": 0.0, "Vzz_axis": "along c (towards a neighbouring Sc)", "isotope": "69Ga", "quadrupole_coupling_size_MHz": 0.689, "highest_NQR_line_MHz": 0.344}}}, "structure": {"cell": {"a": 4.538, "c": 22.385}, "sites": [["Sc", "6c", 0, 0, 0.1207], ["Sc", "6c", 0, 0, 0.372], ["Ni", "6c", 0, 0, 0.2504], ["Ru", "3a", 0, 0, 0], ["Ga", "3b", 0, 0, 0.5]], "relaxed_in": "r²SCAN", "starting_structure": "a calculated one from the Alexandria database"}, "ground_state": {"method": "r²SCAN", "program": "our DFT code", "energy_above_hull_meV_per_atom": 31, "magnetic_order": "ferromagnetic", "kind_of_order_is_decided_in_this_method": false}, "notes_on_the_results": {"notes": ["By Löwdin's projections, Ga's p orbital along the axis of Vzz holds 1.00 electrons, and the two across it 0.99 each on average. These counts move charge from anions to cations, so they compare only between sites with like neighbours, and to about 0.03 electron. In our tests an imbalance of under 0.2 electron followed the gradient poorly.", "At Sc1, Sc2, Ni and Ru, a coarser mesh of k-points may change the gradient by up to a quarter, or by 0.04 × 10²¹ V/m² where it is small.", "The remaining notes are on the crystal's structure and ground state.", "The magnetic order is undecided, since the lowest states are too close to rank with confidence. DFT often gives a metal weak moments that the real one lacks, so this one's may not be real."]}, "run_times": {"this_property": ["Our DFT code, r²SCAN single point with electric field gradients, 2 runs (8 atoms, spin-polarised): 36 s (1,372 k-points) and 64 s (2,916 k-points) on 16 vCPUs (AMD EPYC).", "Our DFT code, r²SCAN single point (8 atoms, 864 k-points, spin-polarised): 25 s on 16 vCPUs (AMD EPYC).", "Together these used 33 vCPU-minutes."]}}